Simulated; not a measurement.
{"formula": "Sc3ZrSn2", "space_group": "Cmmm", "property": "magnetic ground state among collinear orders", "method": {"name": "r²SCAN", "program": "dft", "known_error": "On metals with no moment on V to Ni or in an f shell in our tests, it told rightly whether a magnet has a net moment or is an antiferromagnet in 4 of 7, gave moments to 7 of 18 that have no magnetic order, and made weak magnets' moments several times too large. Its competing phases and elements may have used any of our builds. Put on one zero, their energies agreed within 0.13 meV per atom in nine of ten, but about one magnetic run in fifty ended in another state."}, "notes": ["The moments are spins alone, and a site's is that within a sphere whose radius is about 0.4 of its atom's shortest bond.", "A label such as Sc1 counts that element's sites, in the structure's order.", "The values with spin–orbit coupling rest on a further run, with no atom moved and the spins started along c. All the others leave it out.", "The polarisation is averaged over about 0.1 eV.", "r²SCAN can give a metal moments that are too large, or that the real one lacks, and can choose the wrong order."], "caution": "Some of these results are doubtful; see the notes after them.", "values": {"magnetic_order": "ferromagnetic", "kind_of_order_is_decided_in_this_method": true, "net_moment_μB_per_formula_unit": 2.19, "magnetisation_T": 0.19, "site_moments_μB": {"Sc1": 0.39, "Sc2": 0.23, "Zr": 0.7, "Sn": -0.06}, "spin_polarisation_at_fermi_level_percent": 24, "with_spin_orbit": {"sizes_of_spin_moments_μB": {"Sc": {"from": 0.23, "to": 0.38}, "Zr": 0.68}, "net_spin_moment_μB_per_formula_unit": 2.15}, "without_it_on_the_same_k_points": {"sizes_of_spin_moments_μB": {"Sc": {"from": 0.23, "to": 0.38}, "Zr": 0.68}, "net_spin_moment_μB_per_formula_unit": 2.15}, "list_of_orders": [{"order": "parallel spins", "energy_meV_per_magnetic_atom": 0}, {"order": "spins opposed in all of the Zr–Zr pairs at 4.06 Å and none at 4.57 Å (no moment on Sc)", "energy_meV_per_magnetic_atom": 12.7}, {"order": "spins opposed in all of the Zr–Zr pairs at 4.06 Å and all at 4.57 Å (no moment on Sc and 0.8 μB on Zr)", "energy_meV_per_magnetic_atom": 19.5}]}, "structure": {"cell": {"a": 4.566, "b": 14.828, "c": 4.057}, "sites": [["Sc", "2a", 0, 0, 0], ["Sc", "4i", 0, 0.3257, 0], ["Zr", "2c", 0.5, 0, 0.5], ["Sn", "4j", 0, 0.1498, 0.5]], "relaxed_in": "r²SCAN", "starting_structure": "a calculated one from the Alexandria database"}, "ground_state": {"method": "r²SCAN", "program": "dft", "energy_above_hull_meV_per_atom": 97}, "notes_on_the_results": {"notes": ["By their coarse meshes of k-points, the list's energies can be several meV off.", "This is the lowest state found from ten collinear starts. The list's distances and energies, per magnetic atom, are from rougher runs with fewer k-points, on the structure relaxed from parallel spins. With the two compared states relaxed and with the full k-points, the best other state lies 11.2 meV per magnetic atom higher. The list leaves out further states, from +21 up. The atoms that count as magnetic here are 1/3 of the Sc and all of the Zr."]}}